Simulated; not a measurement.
{"formula": "In2Se3", "space_group": "P6_1", "property": "phonon spectrum", "method": {"name": "harmonic phonons by finite displacements in r²SCAN+rVV10", "program": "The DFT code for the forces and phonopy 4.13 for the interpolation, with our own scripts for the force constants and sums", "known_error": "In our tests of r²SCAN on insulators without moments, the highest optical frequency at Γ, without any longitudinal shift, was typically 1.3% from the measured one (91 crystals) and the entropy at 298 K 1.2% (62), with nine in ten within about 6 and 4%, but one soft polar mode was 30% too low."}, "notes": ["The force constants are from frozen waves at 4 distinct wavevectors, on a superlattice that is at least 14 Å across.", "The LO–TO splitting is from Born charges and ε∞ found by perturbation theory with r²SCAN.", "The optical frequencies at Γ are without the shift of the longitudinal modes.", "The sums over the modes are given whether or not the crystal survives to each temperature, and leave out anharmonicity and thermal expansion.", "An instability between the calculated wavevectors could be missed, as could a weak one to a uniform strain.", "The Debye temperature is that of a Debye spectrum with the same mean frequency, and can lie far from the usual one, which rests on the sound waves.", "The dispersion's lines are in the reciprocal axes of the conventional cell, and run from Γ up to the wave that doubles the primitive cell. A point with * is interpolated, which is least sure for the lowest branches, and can make a real mode imaginary. At ζ = 0 the longitudinal modes have their shift for that direction.", "The remaining notes are on the crystal's structure and ground state.", "The gap in r²SCAN+rVV10 is typically 20 to 30% too narrow, by our tests."], "structure": {"cell": {"a": 7.192, "c": 19.346}, "sites": [["In", "6a", 0.0096, 0.3109, 0], ["In", "6a", 0.0167, 0.6717, 0.1389], ["Se", "6a", 0.0305, 0.6643, 0.3514], ["Se", "6a", 0.0418, 0.6946, 0.0029], ["Se", "6a", 0.0748, 0.346, 0.1462]], "relaxed_in": "r²SCAN+rVV10", "starting_structure": "a measured one from the Crystallography Open Database"}, "values": {"has_imaginary_modes": false, "highest_frequency_cm-1": 241, "optical_frequencies_at_gamma_cm-1": [23, 26, 26, 28, 35, 36, 36, 44, 44, 47, 47, 52, 54, 63, 63, 63, 66, 66, 66, 69, 73, 73, 75, 78, 78, 81, 81, 83, 92, 92, 95, 95, 98, 99, 106, 106, 108, 109, 117, 117, 128, 128, 130, 130, 138, 147, 149, 149, 151, 151, 157, 178, 178, 178, 178, 178, 181, 186, 194, 196, 196, 196, 196, 198, 199, 200, 200, 202, 202, 206, 206, 206, 207, 208, 208, 214, 215, 215, 216, 216, 217, 226, 227, 227, 227, 229, 229], "highest_longitudinal_frequency_at_gamma_cm-1": 241, "frequencies_at_zone_boundary_cm-1": {"A": [13, 13, 14, 14, 24, 24, 34, 34, 34, 34, 40, 40, 48, 48, 59, 59, 59, 59, 63, 63, 71, 71, 71, 71, 71, 71, 77, 77, 84, 84, 91, 91, 92, 92, 98, 98, 103, 103, 112, 112, 115, 115, 126, 126, 132, 132, 135, 135, 148, 148, 152, 152, 155, 155, 177, 177, 180, 180, 180, 180, 195, 195, 195, 195, 197, 197, 199, 199, 200, 200, 204, 204, 206, 206, 208, 208, 208, 208, 215, 215, 216, 216, 217, 217, 226, 226, 228, 228, 230, 230], "M": [29, 34, 35, 35, 38, 39, 40, 42, 43, 44, 47, 49, 51, 53, 53, 53, 55, 57, 61, 61, 63, 65, 67, 69, 70, 71, 78, 78, 80, 81, 85, 86, 87, 89, 95, 100, 100, 102, 106, 107, 108, 110, 114, 115, 116, 128, 131, 134, 151, 152, 153, 155, 158, 160, 167, 171, 176, 178, 178, 179, 184, 185, 186, 188, 190, 193, 203, 203, 204, 204, 205, 208, 209, 210, 211, 212, 213, 214, 220, 221, 223, 223, 225, 225, 226, 227, 229, 230, 235, 236], "L": [32, 32, 36, 36, 38, 38, 40, 40, 45, 45, 48, 48, 51, 51, 52, 52, 57, 57, 61, 61, 65, 65, 68, 68, 71, 71, 76, 76, 82, 82, 86, 86, 89, 89, 95, 95, 100, 100, 108, 108, 109, 109, 115, 115, 121, 121, 133, 133, 151, 151, 154, 154, 160, 160, 168, 168, 177, 177, 178, 178, 185, 185, 186, 186, 192, 192, 203, 203, 204, 204, 207, 207, 210, 210, 211, 211, 214, 214, 220, 220, 223, 223, 225, 225, 226, 226, 229, 229, 236, 236]}, "dispersion_cm-1": {"(ζ, 0, 0)": {"ζ = 0": [0, 0, 0, 23, 26, 26, 28, 35, 36, 36, 44, 44, 47, 47, 52, 54, 63, 63, 63, 66, 66, 67, 69, 73, 73, 75, 78, 78, 81, 81, 83, 92, 93, 95, 95, 98, 99, 106, 107, 108, 109, 117, 117, 128, 128, 130, 130, 138, 147, 149, 149, 151, 151, 157, 177, 177, 178, 178, 180, 181, 186, 194, 196, 196, 196, 197, 198, 199, 200, 200, 202, 204, 206, 206, 206, 207, 209, 213, 214, 215, 216, 216, 217, 226, 226, 227, 227, 227, 229, 241], "ζ = 1/4*": [20, 22, 29, 32, 33, 35, 37, 38, 42, 43, 45, 47, 48, 52, 52, 58, 59, 60, 61, 63, 65, 67, 68, 70, 72, 74, 75, 77, 79, 80, 84, 89, 89, 92, 94, 97, 98, 103, 105, 107, 109, 115, 116, 118, 119, 129, 130, 136, 149, 149, 149, 153, 154, 158, 173, 175, 176, 178, 179, 181, 185, 188, 189, 190, 192, 195, 200, 201, 203, 204, 205, 206, 208, 209, 210, 211, 212, 213, 218, 219, 219, 220, 221, 224, 226, 226, 228, 231, 234, 239], "ζ = 1/2": [29, 34, 35, 35, 38, 39, 40, 42, 43, 44, 47, 49, 51, 53, 53, 53, 55, 57, 61, 61, 63, 65, 67, 69, 70, 71, 78, 78, 80, 81, 85, 86, 87, 89, 95, 100, 100, 102, 106, 107, 108, 110, 114, 115, 116, 128, 131, 134, 151, 152, 153, 155, 158, 160, 167, 171, 176, 178, 178, 179, 184, 185, 186, 188, 190, 193, 203, 203, 204, 204, 205, 208, 209, 210, 211, 212, 213, 214, 220, 221, 223, 223, 225, 225, 226, 227, 229, 230, 235, 236]}, "(ζ, ζ, 0)": {"ζ = 0": [0, 0, 0, 23, 26, 26, 28, 35, 36, 36, 44, 44, 47, 47, 52, 54, 63, 63, 63, 66, 66, 67, 69, 73, 73, 75, 78, 78, 81, 81, 83, 92, 93, 95, 95, 98, 99, 106, 107, 108, 109, 117, 117, 128, 128, 130, 130, 138, 147, 149, 149, 151, 151, 157, 177, 177, 178, 178, 180, 181, 186, 194, 196, 196, 196, 197, 198, 199, 200, 200, 202, 204, 206, 206, 206, 207, 209, 213, 214, 215, 216, 216, 217, 226, 226, 227, 227, 227, 229, 241], "ζ = 1/3*": [26, 30, 32, 32, 37, 37, 39, 43, 43, 45, 47, 47, 50, 50, 51, 54, 54, 56, 57, 57, 60, 66, 66, 69, 71, 75, 75, 78, 83, 83, 84, 85, 85, 90, 98, 98, 104, 104, 104, 108, 110, 110, 114, 114, 116, 129, 129, 134, 156, 157, 157, 160, 160, 161, 167, 169, 169, 177, 177, 179, 182, 185, 185, 188, 188, 188, 204, 205, 205, 206, 207, 207, 211, 211, 212, 212, 212, 214, 221, 222, 222, 223, 223, 225, 227, 227, 227, 233, 233, 235], "ζ = 1/2": [29, 34, 35, 35, 38, 39, 40, 42, 43, 44, 47, 49, 51, 53, 53, 53, 55, 57, 61, 61, 63, 65, 67, 69, 70, 71, 78, 78, 80, 81, 85, 86, 87, 89, 95, 100, 100, 102, 106, 107, 108, 110, 114, 115, 116, 128, 131, 134, 151, 152, 153, 155, 158, 160, 167, 171, 176, 178, 178, 179, 184, 185, 186, 188, 190, 193, 203, 203, 204, 204, 205, 208, 209, 210, 211, 212, 213, 214, 220, 221, 223, 223, 225, 225, 226, 227, 229, 230, 235, 236]}, "(0, 0, ζ)": {"ζ = 0": [0, 0, 0, 23, 26, 26, 28, 35, 36, 36, 44, 44, 47, 47, 52, 54, 63, 63, 63, 66, 66, 68, 69, 73, 73, 75, 78, 78, 81, 81, 90, 92, 92, 95, 95, 99, 102, 106, 106, 109, 117, 117, 128, 128, 130, 130, 133, 138, 149, 149, 151, 151, 154, 157, 177, 177, 178, 178, 180, 181, 194, 194, 196, 196, 196, 196, 198, 200, 200, 202, 202, 205, 206, 206, 206, 208, 209, 209, 215, 215, 216, 216, 216, 217, 226, 227, 227, 229, 229, 231], "ζ = 1/4*": [7, 7, 12, 20, 21, 31, 31, 32, 35, 38, 39, 42, 46, 51, 54, 55, 62, 63, 63, 63, 69, 69, 70, 72, 73, 74, 76, 79, 82, 83, 90, 92, 92, 93, 96, 99, 102, 104, 110, 110, 115, 118, 125, 128, 131, 132, 133, 137, 148, 149, 150, 153, 154, 156, 177, 177, 178, 179, 180, 181, 194, 195, 195, 195, 196, 197, 198, 200, 200, 201, 203, 205, 206, 206, 207, 208, 208, 208, 215, 215, 216, 216, 217, 217, 226, 226, 227, 229, 230, 231], "ζ = 1/2": [13, 13, 14, 14, 24, 24, 34, 34, 34, 34, 40, 40, 48, 48, 59, 59, 59, 59, 63, 63, 71, 71, 71, 71, 71, 71, 77, 77, 84, 84, 91, 91, 92, 92, 98, 98, 103, 103, 112, 112, 115, 115, 126, 126, 132, 132, 135, 135, 148, 148, 152, 152, 155, 155, 177, 177, 180, 180, 180, 180, 195, 195, 195, 195, 197, 197, 199, 199, 200, 200, 204, 204, 206, 206, 208, 208, 208, 208, 215, 215, 216, 216, 217, 217, 226, 226, 228, 228, 230, 230]}}, "density_of_states": {"bin_width_cm-1": 20, "percent_of_modes": [1, 7, 12, 12, 9, 9, 4, 6, 7, 7, 15, 11, 0]}, "mean_frequency_cm-1": 132, "mean_frequency_by_element_cm-1": {"In": 119, "Se": 140}, "debye_temperature_of_the_mean_frequency_K": 253, "widest_gap_cm-1": 9, "branch_groups": [{"branches": 48, "range_cm-1": [0, 138], "kinetic_energy_percent": {"Se": 53, "In": 47}}, {"branches": 42, "range_cm-1": [147, 241], "kinetic_energy_percent": {"Se": 68, "In": 32}}], "zero_point_energy_meV_per_atom": 24.5, "vibrational_free_energy_meV_per_atom": {"50 K": 23, "100 K": 17, "200 K": -9, "298 K": -47, "600 K": -205, "1000 K": -475}, "vibrational_entropy_J_per_K_mol_atoms": {"50 K": 7.3, "100 K": 17.4, "200 K": 31.8, "298 K": 41.1, "600 K": 58.2, "1000 K": 70.9}, "isochoric_heat_capacity_J_per_K_mol_atoms": {"50 K": 10.6, "100 K": 18.2, "200 K": 22.8, "298 K": 23.9, "600 K": 24.7, "1000 K": 24.8}, "isochoric_specific_heat_at_298_K_J_per_g_K": 0.256, "mean_on_site_force_constant_N_per_m": {"In": 131, "Se": 110}, "rms_displacement_along_one_axis_at_298_K_Å": {"In": 0.133, "Se": 0.126}, "rms_displacement_along_one_axis_at_0_K_Å": {"In": 0.044, "Se": 0.046}, "rms_displacement_by_axis_at_298_K_Å": {"In": {"c": 0.144, "perpendicular to c": 0.128}, "Se": {"c": 0.131, "perpendicular to c": 0.124}}}, "measured": ["Measured on In2Se3 (α): heat capacity 121.1 J/(mol K) (298.15 K).", "Measured on In2Se3 (α): heat capacity 125.5 J/(mol K) (298.15 K).", "Measured on In2Se3 (3-layer polytype, R3m): highest zone-centre phonon 250 cm⁻¹ (295 K, micro-Raman).", "Measured on In2Se3 (SOL-A): standard entropy 48.1 cal/(mol K) (298 K).", "Measured on In2Se3 (α_H (hexagonal)): standard entropy 203 J/(mol K), or 40.6 J/(K·mol of atoms) (298.15 K, third-law integration of measured heat capacity, calorimetry).", "Measured on In2Se3 (hexagonal): standard entropy 201.3 J/(mol K) (298 K)."], "ground_state": {"method": "r²SCAN+rVV10", "program": "dft", "energy_above_hull_meV_per_atom": 0, "magnetic_order": "none"}, "notes_on_the_results": {"notes": ["The zone's boundary is listed only where a wave doubles the cell. The softest mode there has 52% of its kinetic energy on Se and 48% on In, and moves the atoms mostly perpendicular to c."]}, "run_times": {"this_property": ["r²SCAN+rVV10 single point, 138 runs: from 46 s (30 atoms, 72 k-points) to 3.1 min (60 atoms, 36 k-points) on 16 vCPUs (AMD EPYC), summing to 4.3 h.", "r²SCAN DFPT permittivity and Born charges with their ground state (30 atoms, 32 k-points, further k-points of its own for the field's response): 3.5 min on 16 vCPUs (AMD EPYC).", "phonopy, phonon spectrum and thermal properties from given force constants (30 atoms): 8 s on 4 vCPUs (Intel Xeon).", "phonopy, phonon density of states from given force constants (30 atoms): 3 s on 4 vCPUs (Intel Xeon).", "phonopy, phonon dispersion from given force constants (30 atoms): 2 s on 4 vCPUs (Intel Xeon).", "Together these used 70 vCPU-hours."]}}